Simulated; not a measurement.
{"what": "The least recoil energy that knocks Si off a surface, as in sputtering and in the ion step of plasma atomic layer etching", "surface": "α-cristobalite SiO₂(101) with 4.9 Cl per nm²", "kick": "It's given to the Si atom, along the outward normal.", "series": "Other records change the material, its ending, the modifier, its coverage, the kicked atoms or the angle.", "method": "Born–Oppenheimer molecular dynamics in plane-wave PAW DFT, with r²SCAN in VASP, a cutoff of 400 eV and no dipole correction. It has Γ alone, Gaussian smearing of 0.08 eV, whose free energy it follows, and the PAW files Cl, H, O and Si.", "search": "The kicked atoms are given one common velocity, and the rest start still, at 0 K. Velocity Verlet moves them on VASP's forces, with no thermostat and a time step that keeps each move under about 0.1 Å. As bonds stretch, the electrons are solved again from spin-polarised starts, and a lower state is taken. A trial near the threshold then goes back to about where that state became the lower. The energy that it still gains is added to the outward motion of the kicked atoms and their ligands. A trial ends once the leading atom has turned back, or has come clear, with whatever it carries, by 2.5 Å more than the covalent radii's sum and at least 4 Å, or by 0.8 Å less once it's over the whole slab and pulled by under 0.2 eV/Å. One that does neither in 1.6 ps or 700 steps, or that nears the slab's next image, counts as not leaving. One that is clear counts as leaving if it has energy to spare. That is its kinetic energy along the normal, less the binding that remains and the numerical drift of the total energy, of which a hot molecule, or one with atoms that weren't kicked, is charged only its rise's share. The binding comes from the slab and the fragment calculated apart, each neutral and as it stands. Kicks are tried until one that takes it off and one that doesn't lie within 6%. That assumes that a stronger kick never does less, which can fail where the atom runs into others or can take them with it. Where that seemed likely, a weaker kick was tried too.", "limits": "This is one site and one direction, and counts only the first flight. What leaves is taken to be neutral, and the electrons stay in their lowest state that was found. Their total spin is free to change, which a real flight may be too quick for, and would then cost more. There are no vibrations, which would spread the threshold, and no spin–orbit coupling, which would lower it for a heavy open-shell atom. It isn't the ion energy at which sputtering begins, since an ion passes on only part of its energy, and that has to be turned outwards.", "check_against_measurements": "Three thresholds in r²SCAN were checked against electron-beam damage. A threshold's largest part is the energy to free an atom, which was checked by 24 elements' cohesive energies, without zero-point or spin–orbit terms. In r²SCAN those are a mean of 0.36 eV (6%) off, and the differences between elements 0.51 eV (25%), of which 94% have the right sign. The three thresholds meet the marks that were set beforehand, and those differences miss theirs, of 20%. Neither check has a surface of this sort, so it's unchecked.", "slab": "Cl₈H₈O₅₆Si₃₂, over 163 Å². The slab was cut from the bulk crystal, with two sheets of tetrahedra. Its lowest layers are held at the bulk's places, and their cut bonds are capped with H. Its top was annealed with the learned potential PET-MAD-S 1.6, and r²SCAN+rVV10 then chose among several forms. Its lattice is r²SCAN+rVV10's, from our DFT code. Its free atoms were relaxed in r²SCAN in VASP, to a largest force of 0.03 eV/Å.", "threshold_in_r²SCAN": {"eV": 27.1, "between_eV": [27.1, 28.59], "found": "where the spare energy vanishes, by interpolation", "the_Si_leaves_just_above_it_as": "SiCl₂"}, "the_kicked_atoms": {"about": "In r²SCAN, before the kick. Bonds are judged by distance, up to 1.25 times the covalent radii's sum, but none is counted between a compound's cations, and only one for an H on a non-metal. Bader's charges scatter by about 0.1 e between like atoms.", "kicked_mass_Da": 28.1, "depth_of_the_Si_under_the_highest_atom_Å": 3.37, "bonds_to_the_rest_Å": {"Si–O": [1.61, 1.61, 1.61, 1.61]}, "in_the_way": "Going straight, a kicked Si would pass 1.26 Å from O 76. They're 1.61 Å apart at rest, and their covalent radii sum to 1.77. So it probably has to squeeze past, and the threshold may not be a measure of its bonds alone.", "Bader_charges_e": {"the_kicked_Si": 3.24, "mean_of_the_atoms_that_hold_it": {"O": -1.62}}, "the_slab's_gap_on_these_k_points_eV": 6.9}, "frozen_removal_energy": {"about": "The energy to take the kicked atoms far away with every atom frozen, theirs and the slab's, as single points on the r²SCAN structure. The slab and the free atoms are each neutral, and each the lowest that a few starting spins led to. The other methods start from r²SCAN's electronic states, and only rVV10 has long-range dispersion. Nothing relaxes, so it's more than a desorption energy.", "eV": {"r²SCAN": 21.48, "r²SCAN+rVV10": 21.63, "PBEsol": 21.7, "RPBE": 19.86, "HSE06": 21.44}, "the_methods": "agree that it costs energy", "spread_eV": 1.85, "spread_%_of_r²SCAN's": 8.6, "moments_in_r²SCAN_μB": {"free Si": 2, "the slab that is left": 4.0}}, "trials_in_r²SCAN": [{"kick_eV": 27.1, "outcome": "SiCl₂ comes clear, but would fall back", "after_fs": 520, "steps_calculated": 204, "highest_rise_Å": 7.36, "kinetic_energy_along_the_normal_eV": 0.03, "binding_that_remains_eV": 0.02, "spare_eV": -0.11, "gained_by_changes_of_spin_state_eV": 0.11, "drift_of_the_total_energy_%_of_the_kick": 1.1}, {"kick_eV": 28.59, "outcome": "SiCl₂ leaves", "after_fs": 146, "steps_calculated": 88, "highest_rise_Å": 6.38, "kinetic_energy_along_the_normal_eV": 3.41, "binding_that_remains_eV": 0.2, "spare_eV": 3.18, "gained_by_changes_of_spin_state_eV": 0.08, "drift_of_the_total_energy_%_of_the_kick": 0.1}, {"kick_eV": 30.37, "outcome": "SiCl₂ leaves", "after_fs": 102, "steps_calculated": 78, "highest_rise_Å": 6.19, "kinetic_energy_along_the_normal_eV": 5.23, "binding_that_remains_eV": 0.18, "spare_eV": 4.99, "gained_by_changes_of_spin_state_eV": 0.08, "drift_of_the_total_energy_%_of_the_kick": 0.2}], "the_slowest_flight_that_left": {"about": "In r²SCAN, after the kick of 28.59 eV. The rise, the kinetic energy and the pull are along the normal, for the centre of mass of the kicked atoms with any ligands that hung on them, less any that have broken away. Their moment is that within the PAW spheres, which hold only part of it.", "columns": ["fs", "rise_Å", "kinetic_energy_eV", "the_cell's_potential_energy_eV", "pull_back_eV_per_Å", "moment_μB"], "rows": [[3.95, 0.54, 23.89, 4.42, 13.54, 0.0], [8.39, 1.06, 18.36, 7.47, 5.23, 0.15], [13.17, 1.58, 15.65, 9.83, 6.56, 0.33], [17.52, 2.01, 12.44, 12.49, 8.04, 0.28], [23.6, 2.52, 8.5, 15.84, 6.95, 0.17], [31.13, 3.04, 5.58, 18.12, 4.21, 0.08], [40.45, 3.57, 4.04, 19.49, 2.03, 0.03], [49.3, 4.01, 3.38, 20.5, 1.46, 0.0], [61.23, 4.54, 2.37, 20.97, 2.31, 0.0], [76.14, 5.05, 1.13, 21.16, 2.45, 0.0], [101.0, 5.52, 0.22, 20.44, 0.55, 0.0], [132.15, 6.01, 0.89, 21.21, -2.0, 0.13]], "hardest_pull_eV_per_Å": 13.54, "at_a_rise_of_Å": 0.54, "as_SiCl₂_comes_clear": {"angle_from_the_normal_deg": 22, "kinetic_energy_of_its_sideways_motion_eV": 0.54, "kinetic_energy_of_its_rotation_and_vibration_eV": 2.06, "kinetic_energy_of_the_slab_eV": 2.78, "largest_move_of_an_atom_of_the_slab_Å": 2.45}}, "least_energy_of_a_particle_that_could_give_the_kick": {"about": "By the kinematics of one elastic head-on collision, from the r²SCAN threshold. They hold only for one direct hit from behind the atom, as by an electron that has crossed a thin foil, and aren't thresholds for a plasma's ions.", "an_ion_eV": {"He": 62.2, "Ne": 27.9, "Ar": 28.0, "Kr": 36.1, "Xe": 46.8}, "an_electron_keV": 274.0}, "tests_of_the_method": {"The frozen removal energy in r²SCAN on a shifted 2×2 mesh": {"eV": 21.48, "difference_eV": 0.0, "difference_%": 0.0}}, "structure": {"about": "In Å, with atoms counted from 0.", "cell": [[12.857, 0.0, 0.0], [-2.052, 12.692, 0.0], [0.0, 0.0, 22.7]], "symbols": ["O", "O", "O", "O", "Si", "Si", "Si", "Si", "O", "O", "O", "O", "Si", "Si", "Si", "Si", "O", "O", "O", "O", "O", "O", "O", "O", "Si", "Si", "Si", "Si", "O", "O", "O", "O", "Si", "Si", "Si", "Si", "O", "O", "O", "O", "O", "O", "O", "O", "O", "O", "O", "O", "O", "O", "O", "O", "Si", "Si", "Si", "Si", "O", "O", "O", "O", "Si", "Si", "Si", "Si", "O", "O", "O", "O", "O", "O", "O", "O", "Si", "Si", "Si", "Si", "O", "O", "O", "O", "Si", "Si", "Si", "Si", "O", "O", "O", "O", "H", "H", "H", "H", "H", "H", "H", "H", "Cl", "Cl", "Cl", "Cl", "Cl", "Cl", "Cl", "Cl"], "positions": [[7.535, 10.621, 3.332], [5.86, 1.102, 3.332], [11.262, 7.448, 3.332], [2.133, 4.275, 3.332], [8.264, 12.061, 3.355], [6.589, 2.542, 3.355], [-0.866, 8.888, 3.355], [2.862, 5.715, 3.355], [9.266, 0.518, 3.774], [5.539, 3.691, 3.774], [10.942, 10.037, 3.774], [1.812, 6.864, 3.774], [3.929, 9.813, 3.843], [2.254, 0.294, 3.843], [7.656, 6.64, 3.843], [11.383, 3.467, 3.843], [5.402, 9.162, 3.898], [1.675, 12.335, 3.898], [9.129, 5.989, 3.898], [0.0, 2.816, 3.898], [4.058, 11.358, 4.29], [2.383, 1.84, 4.29], [7.785, 8.186, 4.29], [11.512, 5.013, 4.29], [6.907, 9.536, 4.345], [5.232, 0.017, 4.345], [10.634, 6.363, 4.345], [1.505, 3.19, 4.345], [9.48, 12.096, 4.414], [7.806, 2.577, 4.414], [0.351, 8.923, 4.414], [4.078, 5.75, 4.414], [9.104, 1.719, 4.848], [5.377, 4.892, 4.848], [10.779, 11.238, 4.849], [1.649, 8.065, 4.848], [2.952, 9.02, 4.863], [-0.775, 12.193, 4.863], [6.679, 5.847, 4.863], [10.406, 2.674, 4.863], [6.923, 10.143, 5.847], [5.248, 0.624, 5.848], [10.651, 6.971, 5.847], [1.52, 3.798, 5.847], [8.923, 1.129, 6.341], [5.195, 4.303, 6.341], [10.598, 10.651, 6.342], [1.468, 7.477, 6.342], [5.699, 8.489, 7.458], [1.973, 11.66, 7.458], [9.425, 5.316, 7.456], [0.297, 2.141, 7.455], [6.445, 9.914, 7.372], [4.771, 0.394, 7.372], [10.172, 6.741, 7.372], [1.042, 3.567, 7.371], [5.424, 11.08, 7.815], [3.748, 1.559, 7.815], [9.15, 7.906, 7.814], [0.02, 4.732, 7.815], [9.573, 1.288, 7.815], [5.845, 4.46, 7.815], [-1.609, 10.807, 7.817], [2.118, 7.633, 7.816], [11.042, 0.623, 7.851], [7.315, 3.796, 7.85], [-0.139, 10.143, 7.85], [3.588, 6.969, 7.85], [2.266, 9.187, 8.228], [-1.462, 12.36, 8.229], [5.993, 6.015, 8.226], [9.721, 2.842, 8.224], [5.072, 7.326, 8.374], [1.345, 10.499, 8.375], [8.8, 4.153, 8.373], [12.527, 0.981, 8.375], [7.701, 9.976, 8.384], [6.026, 0.458, 8.386], [11.427, 6.802, 8.385], [2.297, 3.629, 8.385], [5.254, 12.296, 8.866], [3.579, 2.776, 8.865], [8.981, 9.123, 8.866], [-0.149, 5.949, 8.866], [8.617, 0.539, 8.872], [4.889, 3.711, 8.872], [10.292, 10.056, 8.873], [1.162, 6.883, 8.872], [8.755, 12.333, 2.0], [7.08, 2.814, 2.0], [-0.375, 9.16, 2.0], [3.353, 5.987, 2.0], [3.405, 9.703, 2.474], [1.73, 0.184, 2.474], [7.132, 6.53, 2.474], [10.859, 3.357, 2.474], [5.009, 7.896, 10.31], [1.281, 11.07, 10.311], [8.737, 4.724, 10.309], [12.463, 1.556, 10.309], [4.976, 11.623, 10.742], [3.301, 2.103, 10.741], [8.701, 8.45, 10.741], [-0.427, 5.277, 10.742]], "held_atoms": [0, 1, 2, 3, 4, 5, 6, 7, 8, 9, 10, 11, 12, 13, 14, 15, 16, 17, 18, 19, 20, 21, 22, 23, 24, 25, 26, 27, 28, 29, 30, 31, 88, 89, 90, 91, 92, 93, 94, 95], "kicked_atoms": [52], "direction_of_the_kick": [0, 0, 1], "moves_of_over_0.2_Å_by_the_end_of_the_trial_at_28.59_eV": {"O 47": [0.36, 0.02, 0.0], "O 48": [0.62, 0.15, 0.82], "O 49": [0.21, -0.05, -0.01], "Si 52": [-1.6, 0.18, 6.38], "O 56": [-0.67, 0.33, 2.33], "O 57": [0.18, -0.17, 0.17], "O 58": [0.24, 0.14, 0.3], "Si 63": [0.23, 0.05, 0.06], "O 67": [0.3, 0.25, 0.3], "Si 72": [0.43, 0.06, -0.35], "O 76": [0.44, 0.01, 1.67], "O 77": [0.32, -0.02, -0.24], "O 78": [0.21, 0.08, -0.3], "Si 82": [0.45, -0.19, 0.62], "Si 83": [0.11, 0.04, -0.19], "O 84": [0.19, -0.22, 0.03], "O 86": [0.34, -0.11, 0.17], "O 87": [0.22, -0.15, -0.16], "Cl 96": [-1.15, 0.38, 2.67], "Cl 98": [-0.06, -0.19, 0.07], "Cl 100": [-1.01, 0.27, 3.56], "Cl 102": [0.97, -0.75, 0.33], "Cl 103": [0.1, 0.18, -0.19]}}, "run_times": ["r²SCAN relaxation in VASP (104 atoms): 567 s on 32 vCPUs (AMD EPYC).", "single point in VASP (r²SCAN), 7 runs (101 to 104 atoms): 158 to 1,260 s each on 32 vCPUs (AMD EPYC, Intel Xeon).", "single points of a free atom or molecule in VASP, in several spin states (r²SCAN), 4 runs (1 to 3 atoms): 33 to 40 s each on 16 vCPUs (AMD EPYC, Intel Xeon).", "a leg of a r²SCAN trajectory in VASP, 19 runs (104 atoms): 1,312 to 8,310 s each on 32 vCPUs (AMD EPYC, Intel Xeon).", "single points in VASP (r²SCAN, r²SCAN+rVV10, PBEsol, RPBE), 2 runs (103 to 104 atoms): 110 to 776 s each on 32 vCPUs (AMD EPYC).", "single points of a free atom or molecule in VASP, in several spin states (r²SCAN, r²SCAN+rVV10, PBEsol, RPBE) (1 atoms): 51 s on 16 vCPUs (AMD EPYC).", "r²SCAN single point in VASP, with Bader's charges by critic2 (104 atoms): 224 s on 32 vCPUs (Intel Xeon).", "single points in VASP (r²SCAN, HSE06), 2 runs (103 to 104 atoms): 643 to 1,312 s each on 32 vCPUs (AMD EPYC, Intel Xeon).", "single points of a free atom or molecule in VASP, in several spin states (r²SCAN, HSE06) (1 atoms): 46 s on 16 vCPUs (AMD EPYC)."]}